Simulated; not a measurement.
{"formula": "Sr5(PO4)3F", "space_group": "P6_3/m", "property": "Bader charges", "method": {"name": "r²SCAN, with Bader's analysis of the density", "program": "our DFT code", "known_error": "In our tests on over 100 crystals, our DFT code's and VASP's mean charges of an element differed by 0.01 e in the median, and by about 0.3 e at most, in perchlorates, where our DFT code's match a calculation with all the electrons."}, "notes": ["A Bader charge is not an oxidation state: in a salt it's usually smaller, and in an alloy it also counts how the atoms share the space.", "Our own script averages the atoms' charges, and gives any maximum of the density on a bond between two like atoms of a non-metal or metalloid to those atoms.", "The remaining notes are on the crystal's structure and ground state.", "The gap in r²SCAN is typically 20 to 30% too narrow, by our tests."], "values": {"mean_charges_e": {"Sr": 1.69, "P": 3.86, "O": -1.6, "F": -0.86}, "mean_basin_volumes_Å3": {"Sr": 16.7, "P": 2.8, "O": 15.7, "F": 18.3}}, "structure": {"cell": {"a": 9.725, "c": 7.299}, "sites": [["Sr", "4f", "1/3", "2/3", -0.0003], ["Sr", "6h", 0.0143, 0.2545, 0.25], ["P", "6h", 0.4001, 0.3679, 0.25], ["O", "6h", 0.1494, 0.6688, 0.25], ["O", "6h", 0.5362, 0.1197, 0.25], ["O", "12i", 0.0845, 0.3448, 0.5789], ["F", "2a", 0, 0, 0.25]], "relaxed_in": "r²SCAN", "starting_structure": "a measured one from the Crystallography Open Database"}, "ground_state": {"method": "r²SCAN", "program": "our DFT code", "energy_above_hull_meV_per_atom": 0, "magnetic_order": "none"}, "run_times": {"this_property": ["Our DFT code, r²SCAN single point with Bader charges (42 atoms, 80 k-points): 19 s on 16 vCPUs (AMD EPYC)."]}}